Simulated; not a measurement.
{"material": "amorphous MgO on Si", "family": "amorphous insulators on silicon, germanium and other cubic channels", "design": {"channel": "Si", "host": "Mg", "guest": null, "share": 0.3, "nitrogen": 0}, "what": "one periodic stack of amorphous MgO and Si(001), with two interfaces", "formula": "Mg73O89Si88", "method": "A stack is periodic, with two abrupt interfaces on Si(001), and has no native oxide, interlayer, hydrogen or fixed charge. The insulator has just enough extra anions to take the electrons of the faces' cut bonds. The insulator was melted and quenched between the faces by the learned potential PET-MAD, with every mass set to 25 u, under restraints that keep the channel whole, its back bonds free of anions, the anions apart and the film unpolarised. Then r²SCAN relaxed it for up to about eight steps at one k-point, with the channel's inner planes held, and lined up the two sides by the potentials at their atoms. The insulator's edges are medians over 6 cells of the glass alone, which PET-MAD quenched and r²SCAN relaxed. They are from PBE0 with 1/ε∞ of exact exchange, in one snapshot of PET-MAD's zero-point and 300 K vibrations. The channel's edges are HSE06's at r²SCAN's lattice, with the valence edge raised as spin–orbit coupling raises r²SCAN's. The code is our DFT code, but for the channel's lattice and spin–orbit shift and the glass's ε∞, which are VASP's.", "check_against_measurements": {"summary": "This method failed its check, against internal photoemission from one group on 12 channels and photoemission from seven groups on silicon. Between channels, a change in the insulator's conduction edge over the channel's valence edge was 0.68 eV off (root mean square), where 0.5 was allowed and predicting no change gives 0.70. A change of insulator was 0.69 eV off for electrons, against 0.64, and 0.87 for holes, against 0.92. Without silica, both were about twice as far off as predicting no change. Against internal photoemission, the conduction edges of insulators other than silica lay 0.5 eV too low on silicon, on average, and 0.5 eV too high on germanium. Barriers for holes were 0.7 eV too high on average, and Al₂O₃'s and HfO₂'s on silicon 0.9 to 2.3 eV too high. Nine of the alloy channels weren't compared, SiGe among them. The channel's gap, which the barrier for electrons subtracts, is unchecked, as are the density, the permittivity and the bonds.", "properties": {}}, "caveats": ["The potential feels no long-range field, and it sets where the ions near the interface end up, and so the interface's dipole. Melting eight pairs again in r²SCAN moved their mean barriers by up to 0.7 eV, and the standard errors leave that out.", "A stack has a gap if r²SCAN gives it over 0.3 eV at its one k-point. The others are averaged in, and the mean is unsound if they are the majority.", "By our own rule, a cell is partly crystallised if its cations' strongest Bragg peak is over half a perfect crystal's. Glassy ones have 0.15 to 0.4 of it, and some lie between.", "The hybrid's gaps of these glasses can miss those of real films by about 2 eV either way. Silica's is 9.9 eV against a measured 8.9 (Afanas'ev and Stesmans, 2000)."], "against_photoemission": "In this design's mean, the insulator's conduction edge over the channel's valence edge is 0.89 eV below one group's measured value, and the barrier for holes is 0.45 eV above what follows from that group's gap of the insulator.", "this_stack": {"electron_barrier_ev": 1.435, "hole_barrier_ev": 3.109, "r2scan_gap_at_one_k_point_ev": 1.087}, "mean_of_all_stacks": {"electron_barrier_ev": 1.363, "hole_barrier_ev": 3.18, "percent_with_a_gap": 100.0}, "partly_crystallised": false, "strongest_bragg_peak_of_the_cations": 0.276, "mean_atom_of_the_channel_faces": {"bonds_to_insulator_anions": 2.0, "bonds_to_insulator_cations": 0.0, "bonds_along_the_face": 0.0, "share_with_under_four_bonds": 0.0}, "largest_force_left_ev_angstrom": 0.146, "quench_ps": 14.4, "structure_from_learned_potential": {"lattice_angstrom": [[10.88, 0.0, 0.0], [0.0, 10.88, 0.0], [0.0, 0.0, 31.879]], "sites_fractional": [["Si", 0.9789, 0.9944, 0.4351], ["Si", 0.2643, 0.2736, 0.4279], ["Si", 0.9811, 0.4772, 0.4244], ["Si", 0.2707, 0.769, 0.4283], ["Si", 0.4727, 0.9848, 0.431], ["Si", 0.774, 0.2707, 0.4256], ["Si", 0.4795, 0.4778, 0.4264], ["Si", 0.78, 0.7742, 0.4298], ["Si", 0.1257, 0.3745, 0.3828], ["Si", 0.3711, 0.1258, 0.3867], ["Si", 0.1219, 0.8809, 0.3899], ["Si", 0.3757, 0.6263, 0.3847], ["Si", 0.6258, 0.3748, 0.3848], ["Si", 0.8795, 0.1253, 0.3855], ["Si", 0.6248, 0.8773, 0.3896], ["Si", 0.8769, 0.6285, 0.385], ["Si", 0.0011, 0.248, 0.3411], ["Si", 0.2468, 0.0001, 0.3434], ["Si", 0.004, 0.7538, 0.3432], ["Si", 0.2499, 0.5033, 0.3413], ["Si", 0.4998, 0.2481, 0.3426], ["Si", 0.7486, 0.0005, 0.3436], ["Si", 0.5039, 0.7517, 0.3431], ["Si", 0.7492, 0.503, 0.3421], ["Si", 0.125, 0.125, 0.2986], ["Si", 0.375, 0.375, 0.2986], ["Si", 0.125, 0.625, 0.2986], ["Si", 0.375, 0.875, 0.2986], ["Si", 0.625, 0.125, 0.2986], ["Si", 0.875, 0.375, 0.2986], ["Si", 0.625, 0.625, 0.2986], ["Si", 0.875, 0.875, 0.2986], ["Si", 0.0, 0.0, 0.256], ["Si", 0.25, 0.25, 0.256], ["Si", 0.0, 0.5, 0.256], ["Si", 0.25, 0.75, 0.256], ["Si", 0.5, 0.0, 0.256], ["Si", 0.75, 0.25, 0.256], ["Si", 0.5, 0.5, 0.256], ["Si", 0.75, 0.75, 0.256], ["Si", 0.125, 0.375, 0.2133], ["Si", 0.375, 0.125, 0.2133], ["Si", 0.125, 0.875, 0.2133], ["Si", 0.375, 0.625, 0.2133], ["Si", 0.625, 0.375, 0.2133], ["Si", 0.875, 0.125, 0.2133], ["Si", 0.625, 0.875, 0.2133], ["Si", 0.875, 0.625, 0.2133], ["Si", 0.0, 0.25, 0.1706], ["Si", 0.25, 0.0, 0.1706], ["Si", 0.0, 0.75, 0.1706], ["Si", 0.25, 0.5, 0.1706], ["Si", 0.5, 0.25, 0.1706], ["Si", 0.75, 0.0, 0.1706], ["Si", 0.5, 0.75, 0.1706], ["Si", 0.75, 0.5, 0.1706], ["Si", 0.125, 0.125, 0.128], ["Si", 0.375, 0.375, 0.128], ["Si", 0.125, 0.625, 0.128], ["Si", 0.375, 0.875, 0.128], ["Si", 0.625, 0.125, 0.128], ["Si", 0.875, 0.375, 0.128], ["Si", 0.625, 0.625, 0.128], ["Si", 0.875, 0.875, 0.128], ["Si", 0.0003, 0.9978, 0.0845], ["Si", 0.2521, 0.2515, 0.0866], ["Si", 0.9987, 0.4986, 0.0859], ["Si", 0.2491, 0.7563, 0.085], ["Si", 0.5077, 0.99, 0.0851], ["Si", 0.7553, 0.249, 0.085], ["Si", 0.5002, 0.4976, 0.0855], ["Si", 0.7513, 0.7506, 0.0827], ["Si", 0.1273, 0.3779, 0.0443], ["Si", 0.3798, 0.1203, 0.0482], ["Si", 0.1264, 0.8798, 0.0396], ["Si", 0.3769, 0.6296, 0.0448], ["Si", 0.6271, 0.3713, 0.043], ["Si", 0.8835, 0.1276, 0.0411], ["Si", 0.6309, 0.8744, 0.0358], ["Si", 0.8807, 0.622, 0.0413], ["Si", 0.0384, 0.23, 0.0002], ["Si", 0.2484, 0.0233, 0.0009], ["Si", 0.0209, 0.7313, 0.9983], ["Si", 0.2309, 0.5265, 0.0048], ["Si", 0.5176, 0.2215, 0.005], ["Si", 0.743, 0.0287, 0.9956], ["Si", 0.5204, 0.7158, 0.9979], ["Si", 0.7382, 0.5082, 0.0008], ["O", 0.4946, 0.9218, 0.5801], ["O", 0.7972, 0.4863, 0.8204], ["O", 0.7645, 0.0093, 0.7336], ["Mg", 0.9263, 0.8215, 0.5803], ["O", 0.2404, 0.7108, 0.4739], ["Mg", 0.8227, 0.4149, 0.6557], ["O", 0.2662, 0.7004, 0.8936], ["Mg", 0.9151, 0.092, 0.7554], ["O", 0.3284, 0.9681, 0.9628], ["Mg", 0.1431, 0.0016, 0.5874], ["Mg", 0.471, 0.4008, 0.5441], ["O", 0.5547, 0.5217, 0.7665], ["O", 0.2963, 0.4634, 0.9655], ["Mg", 0.2551, 0.4538, 0.6718], ["O", 0.7355, 0.2213, 0.4716], ["Mg", 0.1637, 0.2691, 0.7782], ["O", 0.7575, 0.9627, 0.8651], ["O", 0.2322, 0.9496, 0.5337], ["O", 0.0092, 0.0504, 0.4818], ["Mg", 0.5355, 0.7338, 0.6731], ["O", 0.0348, 0.524, 0.469], ["O", 0.6238, 0.123, 0.9855], ["O", 0.0054, 0.7152, 0.5392], ["Mg", 0.4759, 0.7327, 0.5778], ["O", 0.3109, 0.315, 0.7498], ["O", 0.2863, 0.9935, 0.7309], ["O", 0.8204, 0.2887, 0.8897], ["Mg", 0.3268, 0.7115, 0.8335], ["O", 0.9632, 0.9972, 0.5808], ["Mg", 0.1604, 0.4228, 0.5007], ["Mg", 0.5699, 0.6912, 0.7754], ["O", 0.916, 0.7774, 0.6937], ["O", 0.8752, 0.8859, 0.4429], ["Mg", 0.7824, 0.6664, 0.6749], ["O", 0.3145, 0.1679, 0.8942], ["Mg", 0.9035, 0.1453, 0.918], ["Mg", 0.1396, 0.6078, 0.7516], ["O", 0.523, 0.5319, 0.4711], ["Mg", 0.3853, 0.0545, 0.8498], ["O", 0.4324, 0.4411, 0.6841], ["O", 0.8161, 0.0047, 0.9519], ["O", 0.0579, 0.7644, 0.6194], ["Mg", 0.657, 0.8696, 0.7299], ["Mg", 0.0811, 0.6971, 0.9081], ["O", 0.2982, 0.6943, 0.5632], ["Mg", 0.634, 0.6055, 0.5098], ["O", 0.7644, 0.4617, 0.9523], ["O", 0.9884, 0.6659, 0.7833], ["O", 0.1586, 0.1422, 0.9852], ["O", 0.3695, 0.8785, 0.4416], ["O", 0.4823, 0.3329, 0.8147], ["O", 0.0139, 0.0889, 0.8761], ["Mg", 0.3881, 0.4529, 0.7775], ["Mg", 0.9054, 0.8071, 0.7536], ["O", 0.7899, 0.4968, 0.7109], ["Mg", 0.314, 0.8373, 0.7015], ["Mg", 0.4613, 0.095, 0.9268], ["O", 0.7938, 0.1786, 0.8012], ["Mg", 0.5209, 0.4584, 0.628], ["Mg", 0.9201, 0.415, 0.9209], ["Mg", 0.1498, 0.4734, 0.8497], ["O", 0.5176, 0.7594, 0.5156], ["O", 0.9867, 0.2784, 0.9553], ["O", 0.4993, 0.0308, 0.4792], ["Mg", 0.0264, 0.3034, 0.5826], ["O", 0.5512, 0.2134, 0.7247], ["O", 0.2572, 0.1314, 0.8109], ["O", 0.2477, 0.8569, 0.8083], ["O", 0.3924, 0.7871, 0.6459], ["Mg", 0.3021, 0.2305, 0.6125], ["O", 0.7834, 0.5215, 0.5316], ["Mg", 0.7315, 0.5993, 0.5891], ["Mg", 0.1562, 0.1839, 0.8607], ["O", 0.6364, 0.6177, 0.9892], ["Mg", 0.8183, 0.9512, 0.677], ["Mg", 0.6834, 0.8437, 0.519], ["O", 0.1788, 0.5583, 0.6293], ["O", 0.9707, 0.7715, 0.9527], ["O", 0.9955, 0.9428, 0.7857], ["Mg", 0.174, 0.002, 0.7781], ["Mg", 0.2821, 0.2995, 0.9378], ["Mg", 0.8716, 0.6334, 0.8545], ["Mg", 0.6829, 0.1201, 0.8505], ["O", 0.1639, 0.1783, 0.5723], ["O", 0.5554, 0.5611, 0.5702], ["O", 0.73, 0.7165, 0.89], ["Mg", 0.0785, 0.7934, 0.8158], ["O", 0.0633, 0.1814, 0.7383], ["Mg", 0.381, 0.6302, 0.5031], ["Mg", 0.6705, 0.9432, 0.5956], ["Mg", 0.7737, 0.3465, 0.518], ["O", 0.6075, 0.2817, 0.5422], ["O", 0.2521, 0.5672, 0.8018], ["Mg", 0.9096, 0.6163, 0.5023], ["Mg", 0.8311, 0.5672, 0.7652], ["O", 0.6783, 0.8401, 0.6695], ["Mg", 0.9244, 0.9738, 0.843], ["Mg", 0.1672, 0.1099, 0.511], ["Mg", 0.3978, 0.9703, 0.6288], ["O", 0.3764, 0.3714, 0.4361], ["Mg", 0.6205, 0.4446, 0.8183], ["O", 0.3221, 0.4697, 0.5189], ["O", 0.4376, 0.1408, 0.6453], ["Mg", 0.6324, 0.6069, 0.9231], ["O", 0.3797, 0.3839, 0.598], ["Mg", 0.7064, 0.2319, 0.5909], ["O", 0.6633, 0.3356, 0.6399], ["O", 0.4737, 0.7117, 0.9486], ["Mg", 0.3631, 0.5481, 0.9148], ["Mg", 0.4199, 0.1983, 0.7782], ["O", 0.8812, 0.5722, 0.6281], ["Mg", 0.414, 0.9041, 0.7792], ["Mg", 0.6587, 0.3356, 0.9139], ["Mg", 0.6057, 0.1763, 0.666], ["O", 0.5694, 0.1988, 0.8888], ["O", 0.4943, 0.7706, 0.822], ["O", 0.0069, 0.5407, 0.8869], ["O", 0.5172, 0.0522, 0.8006], ["O", 0.7539, 0.7186, 0.4774], ["O", 0.4864, 0.8022, 0.7322], ["Mg", 0.6106, 0.8492, 0.8629], ["O", 0.0706, 0.3244, 0.8273], ["Mg", 0.6029, 0.4656, 0.7081], ["O", 0.8719, 0.3802, 0.4399], ["Mg", 0.1717, 0.0893, 0.6895], ["O", 0.7176, 0.012, 0.5356], ["Mg", 0.4331, 0.3177, 0.8716], ["O", 0.9531, 0.2926, 0.6422], ["O", 0.542, 0.4725, 0.8955], ["Mg", 0.0461, 0.6239, 0.6703], ["O", 0.2192, 0.2626, 0.6678], ["Mg", 0.9185, 0.1184, 0.6268], ["Mg", 0.8864, 0.0752, 0.5311], ["O", 0.739, 0.7369, 0.7621], ["O", 0.624, 0.5915, 0.6556], ["Mg", 0.6574, 0.1278, 0.763], ["O", 0.4445, 0.2536, 0.9624], ["O", 0.2171, 0.9646, 0.6427], ["O", 0.0875, 0.4495, 0.5567], ["O", 0.4702, 0.9439, 0.8899], ["Mg", 0.237, 0.7303, 0.6211], ["Mg", 0.2592, 0.5029, 0.5757], ["O", 0.9763, 0.7974, 0.866], ["O", 0.2806, 0.41, 0.8857], ["O", 0.7357, 0.0811, 0.6321], ["Mg", 0.8856, 0.3168, 0.8311], ["Mg", 0.0636, 0.8652, 0.6699], ["Mg", 0.4138, 0.9179, 0.5224], ["Mg", 0.0269, 0.5926, 0.5878], ["Mg", 0.3911, 0.2635, 0.6958], ["Mg", 0.3645, 0.836, 0.9221], ["O", 0.1302, 0.6285, 0.9855], ["O", 0.1674, 0.7366, 0.7045], ["O", 0.1007, 0.4819, 0.7091], ["O", 0.1997, 0.2503, 0.4735], ["Mg", 0.8427, 0.8515, 0.9122], ["O", 0.7456, 0.7822, 0.5757], ["Mg", 0.0574, 0.312, 0.6925], ["O", 0.8669, 0.2398, 0.5586], ["Mg", 0.6181, 0.1354, 0.5065], ["Mg", 0.1698, 0.7766, 0.5262], ["O", 0.9843, 0.0263, 0.6755]]}, "structure_after_r2scan": {"lattice_angstrom": [[10.88, 0.0, 0.0], [0.0, 10.88, 0.0], [0.0, 0.0, 31.879]], "sites_fractional": [["Si", 0.977, 0.9931, 0.4333], ["Si", 0.2639, 0.2732, 0.4257], ["Si", 0.9806, 0.4779, 0.4225], ["Si", 0.2697, 0.7662, 0.426], ["Si", 0.4709, 0.9829, 0.4294], ["Si", 0.7723, 0.271, 0.4238], ["Si", 0.4784, 0.4775, 0.4244], ["Si", 0.7776, 0.7735, 0.4288], ["Si", 0.1251, 0.375, 0.3815], ["Si", 0.3709, 0.1248, 0.3856], ["Si", 0.1208, 0.8801, 0.3891], ["Si", 0.3751, 0.6251, 0.3831], ["Si", 0.6247, 0.3748, 0.3835], ["Si", 0.8783, 0.125, 0.3846], ["Si", 0.6241, 0.8772, 0.3889], ["Si", 0.8752, 0.6291, 0.3841], ["Si", 0.0005, 0.2477, 0.3405], ["Si", 0.2466, 0.999, 0.3427], ["Si", 0.0028, 0.7537, 0.3424], ["Si", 0.2498, 0.5024, 0.3403], ["Si", 0.499, 0.2478, 0.3418], ["Si", 0.7487, 0.9997, 0.3428], ["Si", 0.5035, 0.7515, 0.3423], ["Si", 0.749, 0.5023, 0.3414], ["Si", 0.125, 0.125, 0.2986], ["Si", 0.375, 0.375, 0.2986], ["Si", 0.125, 0.625, 0.2986], ["Si", 0.375, 0.875, 0.2986], ["Si", 0.625, 0.125, 0.2986], ["Si", 0.875, 0.375, 0.2986], ["Si", 0.625, 0.625, 0.2986], ["Si", 0.875, 0.875, 0.2986], ["Si", 0.0, 0.0, 0.256], ["Si", 0.25, 0.25, 0.256], ["Si", 0.0, 0.5, 0.256], ["Si", 0.25, 0.75, 0.256], ["Si", 0.5, 0.0, 0.256], ["Si", 0.75, 0.25, 0.256], ["Si", 0.5, 0.5, 0.256], ["Si", 0.75, 0.75, 0.256], ["Si", 0.125, 0.375, 0.2133], ["Si", 0.375, 0.125, 0.2133], ["Si", 0.125, 0.875, 0.2133], ["Si", 0.375, 0.625, 0.2133], ["Si", 0.625, 0.375, 0.2133], ["Si", 0.875, 0.125, 0.2133], ["Si", 0.625, 0.875, 0.2133], ["Si", 0.875, 0.625, 0.2133], ["Si", 0.0, 0.25, 0.1706], ["Si", 0.25, 0.0, 0.1706], ["Si", 0.0, 0.75, 0.1706], ["Si", 0.25, 0.5, 0.1706], ["Si", 0.5, 0.25, 0.1706], ["Si", 0.75, 0.0, 0.1706], ["Si", 0.5, 0.75, 0.1706], ["Si", 0.75, 0.5, 0.1706], ["Si", 0.125, 0.125, 0.128], ["Si", 0.375, 0.375, 0.128], ["Si", 0.125, 0.625, 0.128], ["Si", 0.375, 0.875, 0.128], ["Si", 0.625, 0.125, 0.128], ["Si", 0.875, 0.375, 0.128], ["Si", 0.625, 0.625, 0.128], ["Si", 0.875, 0.875, 0.128], ["Si", 0.9999, 0.9976, 0.0842], ["Si", 0.2518, 0.2508, 0.0864], ["Si", 0.9966, 0.4994, 0.0855], ["Si", 0.2485, 0.7562, 0.0849], ["Si", 0.5067, 0.9905, 0.0845], ["Si", 0.7547, 0.2487, 0.0847], ["Si", 0.4994, 0.4982, 0.0857], ["Si", 0.7492, 0.7501, 0.0819], ["Si", 0.1235, 0.3747, 0.0445], ["Si", 0.3778, 0.1195, 0.0472], ["Si", 0.1234, 0.8763, 0.039], ["Si", 0.3741, 0.6273, 0.0447], ["Si", 0.6231, 0.3699, 0.0431], ["Si", 0.8799, 0.1245, 0.0403], ["Si", 0.626, 0.8721, 0.034], ["Si", 0.8761, 0.6204, 0.0398], ["Si", 0.0349, 0.2272, 0.9997], ["Si", 0.245, 0.0204, 0.0008], ["Si", 0.0175, 0.7283, 0.9967], ["Si", 0.2268, 0.5236, 0.0057], ["Si", 0.5155, 0.2218, 0.0037], ["Si", 0.7391, 0.0265, 0.9942], ["Si", 0.5132, 0.7116, 0.9958], ["Si", 0.7307, 0.5058, 0.9999], ["O", 0.4833, 0.9161, 0.5798], ["O", 0.785, 0.4747, 0.8209], ["O", 0.7514, 0.0052, 0.7308], ["Mg", 0.9231, 0.8191, 0.5786], ["O", 0.2402, 0.7067, 0.4713], ["Mg", 0.8203, 0.3976, 0.6547], ["O", 0.2523, 0.6998, 0.8923], ["Mg", 0.9244, 0.0664, 0.7365], ["O", 0.3224, 0.9683, 0.9613], ["Mg", 0.1456, 0.0, 0.5846], ["Mg", 0.4702, 0.3981, 0.5439], ["O", 0.5465, 0.5092, 0.7704], ["O", 0.2924, 0.461, 0.9661], ["Mg", 0.258, 0.4503, 0.6692], ["O", 0.7321, 0.2236, 0.4698], ["Mg", 0.1608, 0.2574, 0.7773], ["O", 0.7468, 0.9574, 0.862], ["O", 0.2286, 0.9456, 0.5302], ["O", 0.0065, 0.0491, 0.4801], ["Mg", 0.5247, 0.7272, 0.6714], ["O", 0.0333, 0.5216, 0.4676], ["O", 0.6241, 0.1263, 0.9839], ["O", 0.002, 0.7126, 0.5372], ["Mg", 0.4689, 0.7263, 0.5769], ["O", 0.3076, 0.3052, 0.7476], ["O", 0.2806, 0.9816, 0.729], ["O", 0.8054, 0.2687, 0.8904], ["Mg", 0.3064, 0.7043, 0.8313], ["O", 0.9656, 0.9937, 0.5795], ["Mg", 0.1585, 0.4184, 0.4991], ["Mg", 0.55, 0.6821, 0.7732], ["O", 0.8827, 0.7784, 0.688], ["O", 0.8739, 0.8846, 0.4411], ["Mg", 0.7778, 0.637, 0.6756], ["O", 0.3039, 0.1692, 0.8939], ["Mg", 0.9066, 0.133, 0.9186], ["Mg", 0.1219, 0.6001, 0.7507], ["O", 0.522, 0.5319, 0.469], ["Mg", 0.4027, 0.0689, 0.8485], ["O", 0.4365, 0.4391, 0.6839], ["O", 0.809, 0.0007, 0.9499], ["O", 0.0473, 0.754, 0.6185], ["Mg", 0.6272, 0.8758, 0.7277], ["Mg", 0.0683, 0.6889, 0.905], ["O", 0.2919, 0.6897, 0.5603], ["Mg", 0.6311, 0.6038, 0.5088], ["O", 0.755, 0.4514, 0.9521], ["O", 0.9644, 0.6581, 0.7788], ["O", 0.1542, 0.1381, 0.9849], ["O", 0.3684, 0.8757, 0.4381], ["O", 0.468, 0.32, 0.8152], ["O", 0.0022, 0.0758, 0.8726], ["Mg", 0.3761, 0.4429, 0.7789], ["Mg", 0.8811, 0.7985, 0.7488], ["O", 0.7729, 0.4783, 0.7106], ["Mg", 0.2977, 0.8196, 0.7016], ["Mg", 0.4448, 0.0886, 0.9271], ["O", 0.7926, 0.1628, 0.8058], ["Mg", 0.5246, 0.455, 0.6284], ["Mg", 0.9068, 0.4026, 0.9203], ["Mg", 0.1397, 0.4617, 0.8493], ["O", 0.5142, 0.7583, 0.5144], ["O", 0.9864, 0.2716, 0.9536], ["O", 0.4954, 0.0284, 0.4778], ["Mg", 0.0253, 0.2966, 0.5812], ["O", 0.5622, 0.2266, 0.7247], ["O", 0.2536, 0.1179, 0.8094], ["O", 0.2239, 0.8379, 0.802], ["O", 0.3762, 0.7733, 0.6455], ["Mg", 0.3053, 0.2238, 0.6107], ["O", 0.7814, 0.5197, 0.5308], ["Mg", 0.7239, 0.5988, 0.5895], ["Mg", 0.1499, 0.1651, 0.8594], ["O", 0.6292, 0.614, 0.9859], ["Mg", 0.7937, 0.9401, 0.6731], ["Mg", 0.6786, 0.843, 0.519], ["O", 0.1773, 0.5523, 0.627], ["O", 0.9684, 0.7679, 0.9508], ["O", 0.9798, 0.9362, 0.7791], ["Mg", 0.1636, 0.9928, 0.7754], ["Mg", 0.2729, 0.2999, 0.9378], ["Mg", 0.8603, 0.6224, 0.8539], ["Mg", 0.6939, 0.128, 0.8585], ["O", 0.1671, 0.1759, 0.5695], ["O", 0.5497, 0.5571, 0.566], ["O", 0.7182, 0.7109, 0.887], ["Mg", 0.0517, 0.7905, 0.8118], ["O", 0.0697, 0.1695, 0.7348], ["Mg", 0.3788, 0.6254, 0.5024], ["Mg", 0.6555, 0.9343, 0.5982], ["Mg", 0.7693, 0.3449, 0.518], ["O", 0.604, 0.2773, 0.5409], ["O", 0.2365, 0.5537, 0.8007], ["Mg", 0.9061, 0.6129, 0.5008], ["Mg", 0.8053, 0.5576, 0.7652], ["O", 0.6253, 0.8762, 0.6649], ["Mg", 0.895, 0.0053, 0.8305], ["Mg", 0.166, 0.1073, 0.5084], ["Mg", 0.3996, 0.958, 0.6323], ["O", 0.3765, 0.37, 0.4339], ["Mg", 0.6034, 0.4416, 0.8257], ["O", 0.3205, 0.4634, 0.5175], ["O", 0.4366, 0.1327, 0.6471], ["Mg", 0.6247, 0.5997, 0.9202], ["O", 0.3797, 0.3809, 0.5982], ["Mg", 0.7037, 0.2214, 0.5886], ["O", 0.6611, 0.3257, 0.6377], ["O", 0.4603, 0.7059, 0.9468], ["Mg", 0.344, 0.5549, 0.9163], ["Mg", 0.4148, 0.1899, 0.7759], ["O", 0.8811, 0.5549, 0.6286], ["Mg", 0.3947, 0.8956, 0.7782], ["Mg", 0.6424, 0.3208, 0.9169], ["Mg", 0.6078, 0.1652, 0.6656], ["O", 0.5516, 0.1883, 0.8867], ["O", 0.4767, 0.7627, 0.8208], ["O", 0.9949, 0.5254, 0.8861], ["O", 0.5076, 0.0403, 0.7939], ["O", 0.7518, 0.7179, 0.4763], ["O", 0.4652, 0.7878, 0.7309], ["Mg", 0.5983, 0.8456, 0.8605], ["O", 0.0653, 0.3106, 0.8267], ["Mg", 0.594, 0.4191, 0.7173], ["O", 0.8713, 0.3803, 0.4365], ["Mg", 0.1845, 0.0831, 0.6877], ["O", 0.7136, 0.0112, 0.5345], ["Mg", 0.4209, 0.3172, 0.8725], ["O", 0.9545, 0.2802, 0.6416], ["O", 0.5458, 0.4619, 0.8904], ["Mg", 0.0445, 0.6102, 0.6667], ["O", 0.2227, 0.2584, 0.6652], ["Mg", 0.9159, 0.1081, 0.6263], ["Mg", 0.8836, 0.0714, 0.5304], ["O", 0.7147, 0.7288, 0.7549], ["O", 0.6256, 0.6051, 0.6456], ["Mg", 0.6589, 0.123, 0.7656], ["O", 0.4453, 0.2566, 0.9603], ["O", 0.21, 0.9617, 0.6406], ["O", 0.0837, 0.4436, 0.5547], ["O", 0.4601, 0.9414, 0.8881], ["Mg", 0.2266, 0.7262, 0.6174], ["Mg", 0.2562, 0.4961, 0.5741], ["O", 0.9635, 0.7771, 0.8632], ["O", 0.2742, 0.4146, 0.8863], ["O", 0.7351, 0.0769, 0.629], ["Mg", 0.8793, 0.3095, 0.8306], ["Mg", 0.0454, 0.8569, 0.6683], ["Mg", 0.4102, 0.9146, 0.5219], ["Mg", 0.0192, 0.5854, 0.5854], ["Mg", 0.3917, 0.2613, 0.6937], ["Mg", 0.3526, 0.8346, 0.9198], ["O", 0.127, 0.6247, 0.9856], ["O", 0.1428, 0.7315, 0.7039], ["O", 0.0993, 0.4741, 0.7067], ["O", 0.1991, 0.2478, 0.4711], ["Mg", 0.8392, 0.8485, 0.9054], ["O", 0.7431, 0.7812, 0.575], ["Mg", 0.0633, 0.3041, 0.6905], ["O", 0.8653, 0.2365, 0.5568], ["Mg", 0.6161, 0.1332, 0.5044], ["Mg", 0.1658, 0.773, 0.5229], ["O", 0.9648, 0.0163, 0.677]]}, "definitions": "The barrier for holes is the channel's valence edge less the insulator's, and that for electrons is the insulator's conduction edge less the channel's. By our own rule, the glass's valence edge passes over one filled level for every 20 anions, which in oxides usually puts it 0.2 to 0.7 eV under the highest, and with nitrogen can put it further. Its conduction edge passes over up to as many empty levels that are spread over fewer than ten atoms.", "run_times": ["r²SCAN and HSE06 on the channel's crystal in our DFT code (8 atoms): 26 s on 16 vCPUs (Intel Xeon).", "melt, quench and vibrations of the glass with PET-MAD, 6 runs (132 atoms): 2,167 to 2,276 s each on 4 vCPUs (AMD EPYC).", "r²SCAN relaxation of the glass in our DFT code, 6 runs (132 atoms): 111 to 925 s each on 16 vCPUs (AMD EPYC, Intel Xeon).", "levels of the glass in our DFT code, once with HSE06 and twice with dielectric-dependent PBE0, 6 runs (132 atoms): 323 to 548 s each on 16 vCPUs (AMD EPYC).", "melt and quench of the insulator on the channel with PET-MAD, 10 runs (250 atoms): 1,084 to 1,593 s each on 16 vCPUs (AMD EPYC).", "r²SCAN relaxation of the stack in our DFT code, 10 runs (250 atoms): 84 to 141 s each on 16 vCPUs (AMD EPYC, Intel Xeon)."]}